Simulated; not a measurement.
{"formula": "NaFeN", "space_group": "P2_1/c", "property": "effective masses", "method": {"name": "r²SCAN without spin–orbit coupling or phonons, as the bare bands' conductivity masses, averaged over each edge's carriers at 300 K", "program": "The DFT code and BoltzTraP2 26.3.1", "known_error": "We have no test on magnets, whose masses depend strongly on the functional."}, "notes": ["A carrier's mass is the harmonic mean over directions.", "The distance to the next band is the least at one k-point, among the states within 0.1 eV of the edge.", "The moments are held in their order, which a real crystal may have lost at 300 K. Another order, even of nearly the same energy, can halve or double a heavy mass.", "Coordinates of k are in the reciprocal axes of the conventional cell.", "The remaining notes are on the crystal's structure and ground state.", "r²SCAN can choose the wrong magnetic order, or give one to a crystal that really has none."], "caution": "Some of these results are doubtful; see the notes after them.", "values": {"electron_mass_mₑ": 1.4, "electron_masses_by_direction_mₑ": {"along b": 0.86, "at 2° from a": 1.2, "at 2° from the normal to the ab plane": 5.7}, "electron_density_of_states_mass_mₑ": 1.5, "effective_density_of_conduction_states_at_300_K_per_cm3": 4.8e+19, "conduction_bottom_at": "zone-boundary point k = (0.5, 0, −0.5)", "distance_to_the_next_conduction_band_of_its_spin_eV": 0.49, "hole_mass_mₑ": 2.0, "hole_masses_by_direction_mₑ": {"at 13° from c": 1.3, "along b": 1.8, "at 13° from the normal to the bc plane": 6.2}, "hole_density_of_states_mass_mₑ": 3.5, "effective_density_of_valence_states_at_300_K_per_cm3": 1.7e+20, "valence_top_at": "near k = (0.23, 0, 0.21)", "distance_to_the_next_valence_band_of_its_spin_eV": 0.15}, "structure": {"cell": {"a": 6.025, "b": 5.274, "c": 6.456, "beta": 124.51}, "sites": [["Na", "4e", 0.1451, 0.0801, 0.2724], ["Fe", "4e", 0.4232, 0.6108, 0.3063], ["N", "4e", 0.3387, 0.6779, 0.5388]], "relaxed_in": "r²SCAN", "starting_structure": "a calculated one from the Alexandria database"}, "ground_state": {"method": "r²SCAN", "program": "dft", "energy_above_hull_meV_per_atom": 0, "magnetic_order": "antiferromagnetic"}, "notes_on_the_results": {"notes": ["The gap of these bands, 0.96 eV, is well under HSE06's, 2.27, but HSE06 can overstate the gaps of such compounds, so either may be the nearer.", "The remaining notes are on the crystal's structure and ground state.", "The crystal's relaxation moved far from the starting structure.", "Without a U, the gap in r²SCAN of a compound with moments on an open d shell can be several times too narrow."]}, "run_times": {"this_property": ["r²SCAN single point with band energies, 6 runs (12 atoms, 252 k-points, spin-polarised): from 16 s (bands at 1 k-point) to 83 s (bands at 320 k-points) on 16 vCPUs, summing to 3.6 min.", "BoltzTraP2, band interpolation and Boltzmann transport (12 atoms, 8 bands, 612 irreducible k-points): 14 s on 4 vCPUs (AMD EPYC).", "Together these used 59 vCPU-minutes."]}}